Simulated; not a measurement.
{"formula": "BaCa2MgAg4", "space_group": "R-3m", "property": "optical response and colour of a metal", "method": {"name": "r²SCAN", "program": "dft", "known_error": "In our tests on 21 metals, its reflectance near 633 nm missed the measured one by 4 percentage points in the median, but by 19 to 28 in copper, TiN and AuAl₂, and in an earlier test by 38 in VN."}, "notes": ["The spectrum is that of independent particles, without local fields or spin–orbit coupling. The free electrons' damping isn't calculated, but taken as 0.1 eV. The transitions between bands are smeared by 0.1 eV, and their lifetimes, which would smooth peaks and dips, are left out.", "A reflectance is a flat surface's at normal incidence, and the colour is that of its mirror reflection in daylight. They and ε are means over polarisations. The film is free-standing and has that mean ε, and the sunlight is AM1.5G. The sphere is far smaller than the wavelength, and a value for a range is a mean over photon energy. The dip is the lowest clear local minimum from 390 to 750 nm, and its place is only rough.", "r²SCAN puts the filled d bands of Ag too high, so any transitions from them begin too low, in a true metal by some tenths of an eV.", "The lowest plasmon is taken as the first energy at which ε₁ rises through zero with an ε₂ under 2, or under 5 if that zero is sharp. The strongest peak of energy loss can lie far higher."], "structure": {"cell": {"a": 5.115, "c": 28.934}, "sites": [["Ba", "3a", 0, 0, 0], ["Ca", "6c", 0, 0, 0.2315], ["Mg", "3b", 0, 0, 0.5], ["Ag", "6c", 0, 0, 0.1257], ["Ag", "6c", 0, 0, 0.4052]], "relaxed_in": "r²SCAN", "starting_structure": "a calculated one from the Alexandria database"}, "values": {"unscreened_plasma_energy_of_free_electrons_eV": 3.9, "least_unscreened_plasma_energy_over_polarisations_eV": 3.6, "polarisation_of_plasmon_and_onset": "across c", "lowest_plasmon_eV": 7.63, "interband_onset_eV": null, "reflectance_percent": {"450 nm": 75, "550 nm": 78, "633 nm": 69, "650 nm": 68}, "permittivity_at_633_nm": {"ε1": -12, "ε2": 15}, "dip_in_reflectance": {"wavelength_nm": 670, "reflectance_percent": 66}, "interband_ε2": {"0.5 eV": 40, "0.75 eV": 48, "1 eV": 51, "1.25 eV": 29, "1.5 eV": 18, "2 eV": 14, "3 eV": 1.9, "5 eV": 3.1}, "plasmonic_quality_−ε1/ε2_at_633_nm": 0.82, "colour_CIELAB": {"L*": 90, "a*": -6, "b*": 1, "C*": 6}, "sunlight_absorbed_by_an_opaque_piece_percent": 28, "daylight_through_a_10_nm_film_percent": 37, "width_of_hyperbolic_range_eV": 0.0, "absorption_of_a_small_sphere_in_water_um2_per_um3": {"400 to 700 nm": 43, "700 to 1350 nm": 4.6}, "mean_interband_ε2_from_800_to_2500_nm": 39}, "ground_state": {"method": "r²SCAN", "program": "dft", "energy_above_hull_meV_per_atom": 79, "magnetic_order": "none"}, "notes_on_the_results": {"notes": ["The free electrons' plasma energy is 3.90 eV (4.0 across c and 3.6 along c). The plasmon is given for light polarised across c, where the crystal conducts best. That polarisation's ε₁ first rises through zero at 4.32 eV, but with an ε₂ of 2.6 that is too damped to count as a plasmon. With such a loss a zero counts only if its width is under a fifth of its energy, and this one's width is 1.91 eV. The lowest zero that is sharp, or has little loss, is the plasmon at 7.63 eV. By axis, the lowest plasmons are: 7.63 eV (a zero at 4.32 eV is too damped) across c and 4.75 eV (a zero at 0.56 eV is too damped) along c.", "Up to 8 eV, the mean ε₂ of the transitions between bands has local peaks of 53 at 0.9 eV and 3.4 at 5.3 eV. For light polarised across c, the ε₂ of the transitions between bands is already over 1 at 0.3 eV, the lowest energy that is looked at, so no onset is given. A clear window, in which it stays under 1 just above the plasmon, is looked for only where the plasmon lies under 5 eV.", "Between 0.5 and 5 eV, a small sphere of it in water absorbs with its most prominent peak at 3.26 eV, where its cross-section for each volume is 134 μm² per μm³ and ε is −3.8 + 1.3i for the polarisation that absorbs most. The sphere's plasmon needs ε₁ near −3.5 and a small ε₂.", "From 4.32 eV to 4.74 eV, ε₁ is negative for one polarisation and positive for another, and that is the widest of several such stretches. But to count as hyperbolic it has to be larger in size than ε₂ in both, and no such range is 0.05 eV wide. Within that stretch it comes nearest at 4.44 eV, where ε is 0.41 + 2.6i across c and −0.27 + 1.7i along c."]}, "run_times": {"this_property": ["r²SCAN single point with independent-particle optics (8 atoms, 338 k-points, 169-point k-mesh for the optics, 134 bands, k·p interpolation between the k-points): 71 s on 4 vCPUs (AMD EPYC)."]}}